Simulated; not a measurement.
{"material": "amorphous Sb₂₁Se₆₉S₁₀", "family": "infrared chalcogenide glasses", "design": {"base": "Se", "second": "Sb", "second_percent": 21, "third": "S", "third_percent": 10, "fourth": null, "fourth_percent": 0}, "nominal_atomic_percent": {"S": 10.0, "Sb": 21.0, "Se": 69.0}, "method": "One cell of this glass. A learned potential (a NEP) made a melt of about 100 atoms at 1400 K. The DFT code then cooled it on r²SCAN+rVV10's own forces, from 1200 to 300 K at 14 K/ps under 0.3 GPa, at Γ, with large-core PAW datasets, a cutoff of 300 eV, a smearing of 0.15 eV, steps of 7 fs and a loose convergence of the electrons. It then relaxed the atoms and the volume at 0 K, with its usual datasets. One cell's values scatter about the glass's. The load was chosen to bring six trial glasses near their measured densities when a learned potential cooled them. So fast a quench leaves more disorder than a real glass has, and the composition may really crystallise or unmix. The DFT code calculated the cells in r²SCAN+rVV10 at Γ, without spin. A cell counts as relaxed if no force is over 0.15 eV/Å. A learned potential proposes how the ions follow a strain or a field, and directions in which it slides are pinned. That can leave one cell's modulus a fifth too high. The moduli are Voigt's averages, an upper bound. Neighbours are counted within 0.4 Å of the sum of their covalent radii but not across four-membered rings, and their means are over the atoms. The mean bond length averages each kind of bond's median. The formation energy is from the elements' crystals, in the same build and at the same cutoff but on their own k-meshes, with no correction. The electrons' responses are plain r²SCAN's. ε∞ and the Born charges are by perturbation theory, on a shifted 2×2×2 mesh. The spectrum is the DFT code's, of independent electrons on a 2×2×2 mesh, with the empty bands raised by HSE06's shift. Tauc's line is fitted where α is 100,000 to 400,000 per cm. The index is at 1550 nm, from that spectrum alone. The index leaves out the defects' absorption, below the Tauc gap or under 0.25 eV in r²SCAN. From that cut up to the foot of the range of Tauc's fit, or to 0.2 eV above the cut if that is higher, ε₂ is capped by a curve of Tauc's form, (1 − cut/E)², which is scaled to meet the spectrum there, so that ε₂ falls to zero with no step. That shape is a choice. The cut, and the share of ε₂ that the cap keeps, are the whole glass's. A nearly gapless cell's index can be a fifth from the others'. In plain r²SCAN this cell's gap is 1.28 eV at Γ, but 1.14 eV on the spectrum's mesh, so a gap at Γ overstates its band gap.", "check_against_measurements": "None of these values has been checked against measurements.", "atoms_in_the_cell": {"S": 10, "Sb": 20, "Se": 67}, "density_g_per_cm3": 4.488, "youngs_modulus_gpa": null, "mean_coordination": 2.247, "mean_bond_length_angstrom": 2.487, "formation_energy_ev_per_atom": -0.048, "static_dielectric_constant": 12.821, "refractive_index": 2.801, "tauc_gap_ev": 1.549, "bulk_modulus_gpa": null, "shear_modulus_gpa": null, "electronic_dielectric_constant": 7.894, "hse06_gap_between_levels_at_gamma_ev": 1.709, "failures": [], "structure_relaxed_by_dft": {"cubic_cell_side_angstrom": 14.386, "positions_angstrom": {"S": [[10.132, 8.676, 2.027], [13.669, 13.091, 6.042], [12.871, 2.178, 1.925], [11.016, 12.09, 3.161], [0.965, 4.722, 10.64], [10.885, 11.396, 12.331], [13.597, 4.5, 11.681], [0.552, 5.459, 8.764], [12.142, 5.909, 6.399], [1.525, 12.062, 3.357]], "Sb": [[4.158, 2.783, 8.858], [9.815, 7.895, 9.042], [13.652, 6.795, 13.261], [8.824, 13.309, 2.757], [8.666, 11.186, 11.173], [0.544, 7.976, 8.816], [12.208, 0.395, 7.165], [2.343, 9.85, 4.048], [13.003, 3.765, 5.457], [4.986, 3.017, 1.716], [5.33, 13.333, 11.377], [9.304, 2.444, 0.525], [14.19, 0.728, 10.69], [10.003, 8.214, 13.512], [5.25, 9.773, 13.351], [7.458, 0.984, 9.384], [10.492, 6.178, 2.121], [12.583, 10.282, 10.957], [12.588, 9.129, 2.307], [7.074, 6.3, 3.594]], "Se": [[7.884, 13.964, 6.058], [3.998, 5.393, 8.999], [0.033, 9.322, 5.189], [3.337, 0.5, 5.677], [9.207, 0.809, 4.536], [1.556, 2.946, 3.603], [12.635, 12.93, 1.955], [3.872, 10.754, 5.962], [5.514, 5.944, 5.658], [0.387, 11.868, 7.471], [5.952, 6.213, 9.978], [3.171, 6.216, 2.688], [5.858, 2.563, 10.768], [5.076, 7.609, 2.563], [2.127, 1.39, 1.012], [7.569, 8.887, 8.116], [13.393, 0.429, 3.165], [5.458, 10.767, 10.924], [11.132, 10.148, 8.792], [5.558, 13.678, 8.775], [13.41, 9.421, 14.298], [6.664, 5.671, 13.672], [0.755, 12.931, 13.701], [7.765, 9.159, 5.813], [5.05, 6.51, 12.173], [8.415, 8.287, 11.233], [7.247, 3.85, 2.798], [10.931, 3.039, 2.589], [10.954, 2.252, 12.883], [8.344, 11.151, 13.803], [1.052, 3.007, 14.015], [1.58, 13.17, 10.624], [9.074, 2.923, 11.619], [3.577, 2.67, 4.786], [2.094, 13.237, 8.333], [0.872, 7.411, 6.261], [11.43, 3.816, 9.094], [7.891, 13.979, 11.648], [4.166, 8.711, 7.093], [12.104, 7.717, 11.315], [6.026, 2.549, 6.953], [9.309, 12.377, 7.069], [5.848, 0.574, 1.828], [12.992, 6.553, 2.596], [2.709, 14.279, 13.693], [13.996, 2.294, 7.408], [2.989, 8.951, 9.082], [5.977, 1.676, 14.073], [9.735, 14.306, 0.598], [6.189, 11.941, 0.041], [7.66, 7.5, 0.37], [12.2, 13.854, 9.576], [7.0, 4.698, 6.976], [0.867, 4.86, 4.849], [1.489, 7.509, 11.797], [2.827, 4.47, 13.577], [2.754, 10.272, 14.047], [10.026, 5.355, 6.071], [2.422, 6.424, 0.47], [9.61, 10.622, 5.548], [10.076, 3.235, 7.284], [10.759, 5.727, 13.91], [9.852, 4.834, 10.503], [3.351, 12.958, 2.488], [1.647, 9.871, 12.03], [4.684, 13.477, 4.405], [13.412, 0.033, 13.1]]}}, "notes_on_the_results": {"why_null": "Values of youngs_modulus_gpa, bulk_modulus_gpa and shear_modulus_gpa that aren't known to be sound are left out."}, "run_times": ["melt and quench on a learned NEP in LAMMPS, and an anneal on PET-MAD-S 1.6, of which only 4 hot melts are used here, 6 runs (97 to 103 atoms): 668 to 1,848 s each on 4 vCPUs (AMD EPYC, Intel Xeon).", "r²SCAN+rVV10 dynamics in the DFT code, for one of a quench's four stages, 16 runs (97 to 103 atoms): 249 to 355 s each on one H100.", "r²SCAN+rVV10 relaxation, 4 runs (97 to 103 atoms): 328 to 483 s each on 8 vCPUs (Intel Xeon).", "r²SCAN optical spectrum and HSE06 levels in the DFT code, 4 runs (97 to 103 atoms): 128 to 421 s each on 16 vCPUs (AMD EPYC, Intel Xeon).", "r²SCAN+rVV10 elastic constants in the DFT code, with the ions' moves proposed by the learned potential PET-MAD-S 1.6, 4 runs (97 to 103 atoms): 281 to 602 s each on 16 vCPUs (AMD EPYC, Intel Xeon).", "r²SCAN response to a field in the DFT code, 4 runs (97 to 103 atoms): 20 to 24 s each on one H100.", "r²SCAN+rVV10 force constants in the DFT code, along moves proposed by the learned potential PET-MAD-S 1.6, 4 runs (97 to 103 atoms): 207 to 395 s each on 16 vCPUs (AMD EPYC, Intel Xeon)."]}